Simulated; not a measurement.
{"subject": "InAlP₂ with C on 3.12% of the Al sites (3.4×10²⁰ cm⁻³)", "series": ["Dopants on 3.12% of the Al sites of InAlP₂ (3.4×10²⁰ cm⁻³)", "C on Al in InAlP₂"], "host": {"name": "InAlP₂", "space_group": "P-4m2", "conventional_vectors_ang": {"a": [0.0, -4.016, 0.0], "b": [4.016, 0.0, 0.0], "c": [0.0, 0.0, 5.694]}, "about": "Its lattice was relaxed beforehand in our DFT code, with r²SCAN. It's an ordered model of an alloy whose real crystals are usually disordered.", "conduction_edge_at": "M", "valence_edge_at": "Γ"}, "cell": {"about": "One neutral dopant in a periodic cell with the undoped lattice, so the dopants form an ordered array, all of them substitutional, with no pairs, clusters or compensating defects. It doesn't show whether so much can be dissolved, or how much of it would be active in a real sample. In particular, one neutral dopant can't form a negative DX centre by taking another's electron.", "formula": "In32Al31P64C", "nearest_dopants_apart_ang": 16.1, "vectors_ang": [[16.066, 0.0, 0.0], [0.0, 16.066, 0.0], [8.033, 8.033, 11.388]]}, "structure": {"method": "r²SCAN in VASP 6.6.1 (our patched build), on a k-mesh of 3×3×3, through Γ, with our own optimiser. PBEsol first relaxed 6 starts with no symmetry in a cell of 64 atoms: the dopant on its site, with its neighbours moved out or in, with a bond broken in either of two ways, and shaken. r²SCAN then relaxed the lowest few there, each with the symmetry that it nearly had, and the best once more with no symmetry and a bond stretched. The lowest, and up to three others that might be lower at this concentration, were then relaxed in this cell. A form with less symmetry is taken only if it's lower by about 0.03 eV. In r²SCAN, a dopant whose valence differs from the replaced atom's began with a moment, and unless one is given lost it, or was lower without it. A hybrid's own relaxation, which wasn't run, might trap a carrier that this leaves free.", "site": "Al site, beside 4 P", "point_group": "m", "keeps_the_site's_symmetry": false, "dopant's_move_ang": 0.68, "bonds_ang": ["P 1.860", "P 1.876", "P 1.876", "P 3.052"], "moment_bohr_magnetons": 1.0, "the_replaced_atom's_bonds_ang": ["P 2.389", "P 2.389", "P 2.389", "P 2.389"], "atoms_near_the_dopant_ang": ["C 0.000 0.000 0.000", "P 1.279 0.000 -1.350", "P -0.440 -1.636 0.805", "P -0.440 1.636 0.805", "P -2.601 0.000 -1.597", "Al 3.446 0.000 -0.266", "In 1.460 1.973 2.508", "In 1.460 -1.973 2.508", "In 1.345 -1.962 -3.117", "In 1.345 1.962 -3.117", "Al -0.548 3.867 -0.412", "Al -0.548 -3.867 -0.412", "In -2.538 1.892 2.394", "In -2.538 -1.892 2.394", "P 3.483 -2.020 0.986", "P 3.483 2.020 0.986"], "other_forms": [{"energy_over_it_eV": 0.23, "site": "Al site, beside 4 P", "point_group": "-42m", "keeps_the_site's_symmetry": true, "dopant's_move_ang": 0.0, "bonds_ang": ["P 2.040", "P 2.040", "P 2.040", "P 2.040"], "moment_bohr_magnetons": 0.3}], "notes": ["Another site or form lies close, and the other methods might prefer it."]}, "lattice_strain": {"method": "r²SCAN in VASP 6.6.1 (our patched build): the doped cell's stress, less the undoped cell's and corrected for the plane waves' cutoff and the forces left on its atoms, over the host's stiffness. This is the strain that would free the cell, to first order, averaged over the dopant's orientations. It includes the free carriers' own effect. The bands below are at the undoped lattice, and the gap's further change is the undoped host's under this strain, in r²SCAN.", "known_error": "Against measured lattices, for 17 dopants in Si, Ge, diamond, GaAs, GaSb and two oxides, the median error in the strain over the dopants' density was 0.25 Å³, or 9%, with every sign right, which passed our check. In those oxides, Nb's in SrTiO₃ was 1% too large, and Sn's in In₂O₃ 37% too small. It has no layered host.", "mean_linear_strain_percent": -0.19, "by_axis_percent": {"across c": -0.201, "along c": -0.168}, "linear_strain_over_the_dopants'_density_ang3": -5.59, "gap's_further_change_eV": -0.011}, "bands": {"method": "Each method is a self-consistent run in VASP 6.6.1 (our patched build) on the structure above, with a Gaussian smearing of 0.08 eV and no spin–orbit coupling. Our own script unfolds its orbitals by projecting them on the host's Bloch states. A doped cell's band edge is where most of the weight of the host's edge state has gone, so the dopant's own states may lie in the gap beyond it. Where the dopant splits degenerate states, an edge or valley is the mean of those that fold onto one k-point of the cell. Changes are from the same cell with no dopant, and an edge's own shift is against the mean potential at the cores of the host's atoms beyond the dopant's neighbours. A share on an atom is that of the weight within all the atoms' spheres. Carriers count as free where over half of their orbital (or 35%, if that gives a whole number of them) lies on the host's few states nearest the edge, or nearly all on its nearest dozen, and the edge itself holds some. Two filled orbitals that share one such state evenly count as one. The plane waves reach 430 eV, with the PAW files Al_GW, C_GW, In_d_GW and P_GW. Levels are from the doped cell's valence edge, and their ranges are over the k-points that were run. The dopant's own are the states with over a quarter of their weight on it, within the energies that were looked at.", "known_error": "Which of a dopant's carriers are bound, and its own levels, weren't checked against measurements, and one dopant in a cell can't be a mixture of charge states. Mo on 6.25% of In₂O₃'s In sites has no free electrons here in HSE06, though measured Mo-doped films have 2 to 5×10²⁰ cm⁻³. In our tests on F in ZnO and Al in Si, a cutoff of 620 eV with finer grids moved the meta-GGAs' change of gap, Fermi level and mass by at most 1%. For Al in 54 atoms of Si, a finer k-mesh moved HSE06's by 3%, 1% and under 1%. The array's shape matters. For 147 dopants in two shapes of cell, scaled to one concentration, r²SCAN's change of gap differed by a median of 0.012 eV (28% of it), and for one in ten by over 0.04 eV, or more than its own size. ", "r²SCAN, a meta-GGA": {"k_mesh": "3×3×3, through Γ", "spin": "It was started with a moment, and the array's moments are all parallel. An edge's level is the two spins' mean.", "outcome": "It gives no free carriers.", "moment_bohr_magnetons": {"cell": 1.0, "in_the_dopant's_sphere": 0.35, "in_its_neighbours'": 0.03}, "undoped_gap_eV": 1.92, "gap_change_eV": 0.011, "conduction_edge": {"shift_eV": 0.048, "weight_kept_percent": 90, "on_the_dopant_percent": 1.0, "split_in_the_minority_spin_between": [{"shift_eV": -0.056, "weight_percent": 8}, {"shift_eV": 0.044, "weight_percent": 41}, {"shift_eV": 0.085, "weight_percent": 41}], "minority_spin_over_majority_eV": 0.011}, "valence_edge": {"shift_eV": 0.037, "weight_kept_percent": 76, "on_the_dopant_percent": 0.9, "split_in_the_majority_spin_between": [{"shift_eV": -0.199, "weight_percent": 9}, {"shift_eV": 0.022, "weight_percent": 76}, {"shift_eV": 0.364, "weight_percent": 10}], "minority_spin_over_majority_eV": 0.03}, "gap_between_the_cell's_filled_and_empty_bands_at_the_k_points_run_eV": 0.95, "next_valleys": [{"band": "conduction", "at": "0.21 of the way from Γ to Z", "from_the_edge_when_undoped_eV": 0.134, "change_eV": -0.01}, {"band": "conduction", "at": "R", "from_the_edge_when_undoped_eV": 0.267, "change_eV": -0.07}], "impurity_bands_in_the_gap": [{"spin": "majority", "mean_eV": 0.35, "range_eV": [0.32, 0.37], "filled_percent": 100, "on_the_dopant_percent": 29, "on_its_neighbours_percent": 25, "can_hold_electrons": 1}, {"spin": "minority", "mean_eV": 1.4, "range_eV": [1.32, 1.44], "filled_percent": 0, "on_the_dopant_percent": 30, "on_its_neighbours_percent": 17, "can_hold_electrons": 1}, {"spin": "majority", "mean_eV": 1.7, "range_eV": [1.44, 1.88], "filled_percent": 0, "on_the_dopant_percent": 13, "on_its_neighbours_percent": 27, "can_hold_electrons": 1}, {"spin": "minority", "mean_eV": 1.85, "range_eV": [1.61, 2.02], "filled_percent": 0, "on_the_dopant_percent": 14, "on_its_neighbours_percent": 23, "can_hold_electrons": 1}], "dopant's_own_levels": [{"shell": "p", "lies": "in the gap", "spin": "majority", "mean_eV": 0.35, "range_eV": [0.32, 0.37], "filled_percent": 100, "on_the_dopant_percent": 29}, {"shell": "p", "lies": "in the gap", "spin": "minority", "mean_eV": 1.41, "range_eV": [1.32, 1.44], "filled_percent": 0, "on_the_dopant_percent": 31}], "energies_looked_at_eV": [-1.2, 3.6], "notes": ["The cell's own gap is narrower than that between these edges, since other states lie between them."]}, "TASK, a meta-GGA made for band gaps": {"k_mesh": "3×3×3, through Γ", "spin": "It was started with a moment, and the array's moments are all parallel. An edge's level is the two spins' mean.", "outcome": "It gives no free carriers.", "moment_bohr_magnetons": {"cell": 1.0, "in_the_dopant's_sphere": 0.38, "in_its_neighbours'": 0.01}, "undoped_gap_eV": 2.321, "gap_change_eV": -0.091, "conduction_edge": {"shift_eV": -0.037, "weight_kept_percent": 90, "on_the_dopant_percent": 0.9, "split_in_the_minority_spin_between": [{"shift_eV": -0.073, "weight_percent": 80}, {"shift_eV": 0.29, "weight_percent": 15}], "minority_spin_over_majority_eV": 0.0}, "valence_edge": {"shift_eV": 0.055, "weight_kept_percent": 75, "on_the_dopant_percent": 0.6, "split_in_the_minority_spin_between": [{"shift_eV": -0.143, "weight_percent": 19}, {"shift_eV": 0.022, "weight_percent": 48}, {"shift_eV": 0.151, "weight_percent": 27}], "minority_spin_over_majority_eV": 0.029}, "gap_between_the_cell's_filled_and_empty_bands_at_the_k_points_run_eV": 1.025, "next_valleys": [{"band": "conduction", "at": "0.21 of the way from Γ to Z", "from_the_edge_when_undoped_eV": 0.366, "change_eV": 0.043}, {"band": "conduction", "at": "R", "from_the_edge_when_undoped_eV": 0.37, "change_eV": 0.039}], "impurity_bands_in_the_gap": [{"spin": "majority", "mean_eV": 0.48, "range_eV": [0.45, 0.5], "filled_percent": 100, "on_the_dopant_percent": 32, "on_its_neighbours_percent": 26, "can_hold_electrons": 1}, {"spin": "minority", "mean_eV": 1.59, "range_eV": [1.52, 1.61], "filled_percent": 0, "on_the_dopant_percent": 35, "on_its_neighbours_percent": 20, "can_hold_electrons": 1}, {"spin": "majority", "mean_eV": 2.16, "range_eV": [1.95, 2.32], "filled_percent": 0, "on_the_dopant_percent": 15, "on_its_neighbours_percent": 33, "can_hold_electrons": 1}], "dopant's_own_levels": [{"shell": "p", "lies": "in the gap", "spin": "majority", "mean_eV": 0.48, "range_eV": [0.45, 0.5], "filled_percent": 100, "on_the_dopant_percent": 32}, {"shell": "p", "lies": "in the gap", "spin": "minority", "mean_eV": 1.59, "range_eV": [1.52, 1.61], "filled_percent": 0, "on_the_dopant_percent": 35}], "energies_looked_at_eV": [-1.2, 4.2], "notes": ["The cell's own gap is narrower than that between these edges, since other states lie between them.", "This method puts another state lowest at the conduction edge's k-point than the others do, so its edge and its change of gap are that state's."]}, "LAK, a meta-GGA made for gaps and bonding": {"k_mesh": "3×3×3, through Γ", "spin": "It was started with a moment, and the array's moments are all parallel. An edge's level is the two spins' mean.", "outcome": "It gives no free carriers.", "moment_bohr_magnetons": {"cell": 1.0, "in_the_dopant's_sphere": 0.36, "in_its_neighbours'": 0.02}, "undoped_gap_eV": 2.325, "gap_change_eV": -0.015, "conduction_edge": {"shift_eV": 0.041, "weight_kept_percent": 89, "on_the_dopant_percent": 1.1, "minority_spin_over_majority_eV": 0.01}, "valence_edge": {"shift_eV": 0.056, "weight_kept_percent": 73, "on_the_dopant_percent": 0.5, "split_in_the_minority_spin_between": [{"shift_eV": -0.12, "weight_percent": 21}, {"shift_eV": 0.021, "weight_percent": 47}, {"shift_eV": 0.152, "weight_percent": 25}], "minority_spin_over_majority_eV": 0.023}, "gap_between_the_cell's_filled_and_empty_bands_at_the_k_points_run_eV": 1.065, "next_valleys": [{"band": "conduction", "at": "0.21 of the way from Γ to Z", "from_the_edge_when_undoped_eV": 0.137, "change_eV": -0.002}, {"band": "conduction", "at": "R", "from_the_edge_when_undoped_eV": 0.323, "change_eV": null}], "impurity_bands_in_the_gap": [{"spin": "majority", "mean_eV": 0.43, "range_eV": [0.39, 0.45], "filled_percent": 100, "on_the_dopant_percent": 31, "on_its_neighbours_percent": 27, "can_hold_electrons": 1}, {"spin": "minority", "mean_eV": 1.58, "range_eV": [1.51, 1.61], "filled_percent": 0, "on_the_dopant_percent": 35, "on_its_neighbours_percent": 19, "can_hold_electrons": 1}, {"spin": "majority", "mean_eV": 1.99, "range_eV": [1.75, 2.16], "filled_percent": 0, "on_the_dopant_percent": 13, "on_its_neighbours_percent": 29, "can_hold_electrons": 1}, {"spin": "minority", "mean_eV": 2.13, "range_eV": [1.9, 2.3], "filled_percent": 0, "on_the_dopant_percent": 14, "on_its_neighbours_percent": 25, "can_hold_electrons": 1}], "dopant's_own_levels": [{"shell": "p", "lies": "in the gap", "spin": "majority", "mean_eV": 0.43, "range_eV": [0.39, 0.45], "filled_percent": 100, "on_the_dopant_percent": 31}, {"shell": "p", "lies": "in the gap", "spin": "minority", "mean_eV": 1.58, "range_eV": [1.51, 1.61], "filled_percent": 0, "on_the_dopant_percent": 35}], "energies_looked_at_eV": [-1.2, 4.0], "notes": ["The cell's own gap is narrower than that between these edges, since other states lie between them."]}, "no_result": {"HSE06": "It wasn't run in this cell."}, "agreement": "The methods agree on the number of free carriers. At the undoped lattice the gap widens in r²SCAN, and narrows in TASK and LAK."}, "run_times": ["PBEsol relaxation of a doped cell in VASP, 6 runs (64 atoms): 272 to 576 s each on 8 vCPUs (AMD EPYC, Intel Xeon).", "r²SCAN relaxation of a doped cell in VASP, 6 runs (64 to 128 atoms): 2,385 to 23,048 s each on 32 vCPUs (AMD EPYC, Intel Xeon).", "r²SCAN bands of the doped cell in VASP (128 atoms): 10,437 s on 32 vCPUs (Intel Xeon).", "r²SCAN bands of the undoped cell in VASP (128 atoms): 4,109 s on 32 vCPUs (Intel Xeon).", "TASK bands of the doped cell in VASP (128 atoms): 14,439 s on 32 vCPUs (AMD EPYC).", "TASK bands of the undoped cell in VASP (128 atoms): 4,849 s on 32 vCPUs (Intel Xeon).", "LAK bands of the doped cell in VASP (128 atoms): 8,604 s on 32 vCPUs (AMD EPYC).", "LAK bands of the undoped cell in VASP (128 atoms): 4,022 s on 32 vCPUs (Intel Xeon).", "r²SCAN stress of the doped cell in VASP (128 atoms): 25,199 s on 32 vCPUs (Intel Xeon).", "r²SCAN stress of the undoped cell in VASP (128 atoms): 3,994 s on 32 vCPUs (AMD EPYC)."]}